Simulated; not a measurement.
{"molecule": "SiMe(NH2)", "what": "The cross section and rate for the ionisation of amido(methyl)silicon by electrons, with its polarisability, in the gas", "formula": "CH5NSi", "ligands": {"Me": "methyl", "NH2": "amido"}, "about": "Each species is calculated as one molecule in vacuum, in its lowest form found. Molecules are chosen to fill series, and some have never been made.", "series": ["The ions of MMe(NH2), in the gas", "The ions of Si(NH2)X, in the gas", "The ions of SiMeX, in the gas", "The ions of SiMeₙ(NH2), in the gas", "The ions of SiMe₂₋ₙ(NH2)ₙ, in the gas", "The ions of SiMe(NH2)ₙ, in the gas"], "method": {"structure": "The lowest form found of the neutral, a singlet, from starts that the learned potential OrbMol-v2 proposed. It was relaxed in ωB97X-D3(BJ), in PySCF.", "cross_section": "The binary-encounter-Bethe (BEB) model of Kim and Rudd (Phys. Rev. A 50, 3954), a formula with no fitted constant, on the binding and kinetic energies of Hartree–Fock orbitals from PySCF 2.15.1. Those are in def2-TZVP. The level with the largest share (96%) of the orbital that ωB97X-D3(BJ)'s ion lacks is moved to ωB97M-V's vertical ionisation energy, as is any that lies above that, and the others keep Hartree–Fock's energies, which are often too deep. The rates depend strongly on those levels, so they're rougher than the peak. It's the total over all the ions that a collision gives, but leaves out excitation followed by autoionisation. Orbitals of like energies are listed together. Atoms beyond Ne have that basis uncontracted, and SBKJC core potentials, after Huo and Kim (Chem. Phys. Lett. 319, 576). Ionisation from those cores is left out.", "on_G₀W₀'s_levels": "The same sum, on ωB97X-D3(BJ)'s orbitals in that basis, with their binding energies from PySCF's G₀W₀ (density-fitted, by analytic continuation), and with no level moved. Each estimates a band of the photoelectron spectrum, without spin–orbit coupling, though beyond about 20 eV a real band often breaks up into satellites. Levels that DFT puts deeper than 40 eV only keep DFT's energies, and are marked so. A level's make-up is Löwdin's, in the free atoms' orbitals.", "dipole_and_polarisability": "ωB97M-V without its VV10 term, in PySCF, with all electrons in x2c-TZVPPall and diffuse functions. The polarisability is the electronic part alone, from the dipole in small static fields."}, "checks_against_measurements": ["On 13 measured peak cross sections of main-group molecules (etchants, CO2 and halides of Si, Ga, Ge and Sn), BEB on Hartree–Fock's levels is off by a mean of 1.54 Å² (20.6%), and it misses the limits that were set beforehand (20% in values, 50% in their differences, and 85% of those with the right sign). Its mean signed error is -9.8%, and its largest is 3.71 Å². Its differences between related molecules are 38% off, and 10 of the 11 that are clearly not zero have the right sign. On those 13, BEB on G₀W₀'s levels is off by 22.7%, and misses the limits too. On 7 more (alcohols, oxides of nitrogen and C2H2), which are too few to judge, the two are off by 12.5% and 20.6%, or 16.1% and 19.5% with a rough value for SiMe4.", "The rates, and the cross sections away from the peak, aren't checked.", "On 240 measured photoelectron bands up to 20 eV, of 50 small closed-shell molecules with no metal (matched in order), G₀W₀ is off by a mean of 0.24 eV (1.6%) and at most 1.0 eV, which passes the limit of 3% that was set beforehand. On 58 measured first bands of closed shells, many with heavy atoms, G₀W₀ is off by a mean of 0.15 eV (1.3%) and at most 0.5 eV, which passes the limit of 3% that was set beforehand. Radicals' aren't checked.", "On 16 measured polarisabilities (of hydrides, halides, three metallocenes and OsO4), ωB97M-V is off by a mean of 0.31 Å³ (3.6%), which passes the limit of 6% that was set beforehand, as do its trends. It had no case like this one, so this counts as unchecked."], "vertical_ionisation_energy_eV": {"ωB97M-V": 8.35, "PBE0-D3(BJ)": 8.2, "r²SCAN-D4": 8.1, "B2GP-PLYP-D3(BJ)": 8.26, "CCSD(T)": 8.41}, "Hartree–Fock_orbitals_[binding_eV,kinetic_eV,electrons]": [[8.4, 16.9, 2, "moved to the ionisation energy"], [11.6, 36.9, 2], [13.0, 29.7, 2], [14.9, 24.9, 4], [18.2, 34.0, 2], [18.3, 29.7, 2], [25.4, 31.9, 2], [31.1, 48.4, 2], [304.7, 435.9, 2], [423.1, 601.8, 2]], "BEB_cross_section_Å²": {"10 eV": 0.487, "12 eV": 1.07, "15 eV": 2.14, "20 eV": 4.18, "30 eV": 6.93, "50 eV": 8.92, "70 eV": 9.16, "100 eV": 8.7, "200 eV": 6.67, "500 eV": 3.81, "1000 eV": 2.29}, "its_peak": {"eV": 66, "Å²": 9.17}, "BEB_rate_coefficient_for_Maxwellian_electrons_m³_per_s": {"kT = 2 eV": {"value": 5.5e-16, "with_the_methods'_highest_and_lowest_ionisation_energies": [5.3e-16, 6.5e-16]}, "kT = 3 eV": {"value": 3.3e-15, "with_the_methods'_highest_and_lowest_ionisation_energies": [3.2e-15, 3.7e-15]}, "kT = 5 eV": {"value": 1.7e-14, "with_the_methods'_highest_and_lowest_ionisation_energies": [1.7e-14, 1.8e-14]}, "kT = 10 eV": {"value": 7.4e-14, "with_the_methods'_highest_and_lowest_ionisation_energies": [7.3e-14, 7.7e-14]}}, "on_G₀W₀'s_levels": {"G₀W₀_levels_[binding_eV,kinetic_eV,electrons,make-up]": [[8.5, 18.5, 2, "46% Si 3p, 31% Si 3s"], [10.8, 37.5, 2, "86% N 2p"], [12.3, 31.2, 2, "45% C 2p"], [14.2, 25.3, 4, "56% C 2p, 34% H 1s"], [17.0, 31.7, 4, "58% N 2p, 20% H 1s"], [22.4, 32.5, 2, "50% C 2s, 37% H 1s"], [27.0, 49.1, 2, "61% N 2s, 26% H 1s"], [278.7, 435.5, 2, "99% C 1s", "DFT's"], [391.9, 601.4, 2, "100% N 1s", "DFT's"]], "BEB_cross_section_Å²": {"10 eV": 0.418, "12 eV": 1.06, "15 eV": 2.31, "20 eV": 4.57, "30 eV": 7.55, "50 eV": 9.66, "70 eV": 9.88, "100 eV": 9.36, "200 eV": 7.15, "500 eV": 4.07, "1000 eV": 2.44}, "its_peak": {"eV": 65, "Å²": 9.9}, "BEB_rate_coefficient_for_Maxwellian_electrons_m³_per_s": {"kT = 2 eV": 5.4e-16, "kT = 3 eV": 3.4e-15, "kT = 5 eV": 1.8e-14, "kT = 10 eV": 8e-14}, "agreement": "Its first level, at 8.47 eV, is 1% above ωB97M-V's vertical ionisation energy. Its peak is 8% above that on Hartree–Fock's levels, and its rate at kT = 3 eV is 3% above theirs."}, "in_ωB97M-V": {"dipole_moment_D": 1.8, "mean_polarisability_Å³": 8.5}, "atoms_in_ωB97X-D3(BJ)_Å": "Si 0.000 0.000 0.000; C -0.574 -0.557 -1.728; H -1.651 -0.733 -1.813; H -0.059 -1.499 -1.960; H -0.272 0.159 -2.497; N -1.239 -0.727 0.930; H -2.025 -1.247 0.567; H -1.245 -0.678 1.937", "run_times": ["ωB97X-D3(BJ) relaxations of a neutral species, with its vibrations, and its single points in four functionals and with spin–orbit coupling, and its ions at that structure, its Hartree–Fock orbitals and its dipole in small fields, in PySCF (8 atoms): 172 s on 4 vCPUs (Intel Xeon).", "ωB97X-D3(BJ) single points of a neutral and its cation, with the neutral's Hartree–Fock orbitals and G0W0 levels, in PySCF (8 atoms): 29 s on 4 vCPUs (AMD EPYC)."]}